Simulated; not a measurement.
{"formula": "CaIn2Sb2", "space_group": "R-3m", "property": "phonon-limited electrical resistivity", "method": {"name": "An attempt at harmonic phonons and their coupling to the electrons by linear response in PBEsol, with spin–orbit coupling, and then at the Boltzmann equation, whose result our own script scales to the converged plasma energy", "program": "dft"}, "notes": ["The second relaxation and the linear response have no dispersion forces.", "The second relaxation has no spin–orbit coupling.", "It's in PBEsol since we don't run r²SCAN's linear response with spin–orbit coupling."], "caution": "Some of these results are doubtful; see the notes after them.", "structure": {"cell": {"a": 4.471, "c": 27.507}, "sites": [["Ca", "3a", 0, 0, 0], ["In", "6c", 0, 0, 0.4495], ["Sb", "6c", 0, 0, 0.263]], "relaxed_in": "r²SCAN+rVV10", "starting_structure": "a calculated one from the Alexandria database"}, "values": {"resistivity_300K_microohm_cm": null}, "ground_state": {"method": "r²SCAN+rVV10", "program": "dft", "energy_above_hull_meV_per_atom": 0, "magnetic_order": "none"}, "notes_on_the_results": {"notes": ["No value is given. It is a semimetal or a poor metal, with a plasma energy of 1.5 eV in PBEsol, whose few carriers depend too much on the functional and the mesh.", "The run's numbers follow all the same. They may be far off.", "The DFT code relaxed the crystal again in PBEsol, where its volume is 1.0% smaller. Linear response gave its harmonic phonons and their coupling to the electrons, with spin–orbit coupling, on a mesh that stands for a supercell 14 Å wide. The electrons' smearing of 0.4 eV, with which the phonons were calculated, can hide a weak charge-density wave. For the sums over the Fermi surface, the phonons and their coupling were interpolated onto a much denser mesh.", "By the Boltzmann equation, phonons give a perfect crystal 70.5 μΩ cm at 300 K, as the inverse of its mean conductivity. It is 94.9 in the plane of a and b, and 46.5 along c.", "Carriers, in PBEsol: a plasma energy of 1.47 eV, 0.06 states per eV per atom at the Fermi level, and a root mean square speed of 0.63 × 10⁶ m/s. The plasma energy is a root mean square over directions. It is 1.28 in the plane of a and b, and 1.79 along c.", "Scattering: λ = 0.12, and λ_tr = 0.13 with each collision counted by how much it turns the current. Half of λ_tr comes from phonons under 4.6 meV. The lifetime, by Drude's formula, is 32.1 fs.", "In μΩ cm, the resistivity is 1207 λ_tr over the square of the plasma energy in eV, times 0.99 for how fully 300 K excites the phonons, and times 0.98 for the rest: the current favours the states that scatter least, and the bands change within kT of the Fermi level. With only the temperature and the phonons' excitation changed, as in Ziman's formula, it rises by 0.343% per K at 300 K, and falls to 15.4 μΩ cm at 77 K, where that formula errs high. Half of the resistivity at 77 K comes from phonons under 4.2 meV.", "The mean free path, weighted by the current, is 21.2 nm. A square wire 8 nm wide along c, the best of three directions at right angles, would have 148 μΩ cm, if its walls scatter every electron diffusely. Wires in other directions may differ: in our two tests on cubic metals, they gave up to 7% more in NiAl, and about twice as much in ReO₃.", "By Drude's formula, the resistivity is scaled from the plasma energy on the Fermi surface's mesh to the converged one. The mean free path isn't scaled, and its change with the mesh isn't given. With an eighth of the points on the mesh for the Fermi surface, the resistivity comes out 6% lower, and changes by up to 7% along single directions, and the wire's differs by 2%. That is usually mostly the coarser mesh's own error, and no error bar. The full mesh's density of states is within 3% of the converged one. The phonons' own mesh wasn't refined. At q = (0, 0, 1.5) and q = (0.5, 0, 0.5) in the reciprocal axes of the cell that is given, where a distortion would double the primitive cell, the phonons are merely interpolated, so an instability there could be missed. Correcting the interpolated phonons on a finer mesh of k-points moves λ by an estimated 21%, so it is rougher than usual."], "on_the_method": {"known_error": "In our tests on 16 heavy metals it gave 0.6 to 1.3 times the measured resistivities, and typically 0.85 times. Those runs had passed the checks that this one failed."}}, "run_times": {"this_property": ["PBEsol single point, 2 runs (5 atoms): 4 s (50 k-points) and 13 s (722 k-points) on 4 vCPUs (Intel Xeon).", "PBEsol relaxation, 2 runs (5 atoms): 13 s (196 k-points, 6 steps) and 16 s (338 k-points, 5 steps) on 4 vCPUs (Intel Xeon).", "PBEsol+SOC DFPT electron–phonon coupling with its ground state, Boltzmann resistivity and Eliashberg equations (5 atoms, 128 k-points, 16-point q-mesh, 3,456-point fine k- and q-mesh): 66 min on 60 vCPUs (Intel Xeon).", "Together these used 66 vCPU-hours."]}}